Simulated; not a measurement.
{"formula": "CuPS3", "space_group": "P4_2/mnm", "property": "electric field gradients and quadrupole couplings", "method": {"name": "r²SCAN", "program": "dft", "known_error": "In our tests on 74 crystals, 83 quadrupole couplings of various elements lay typically 10% from the measured ones, and within 25% four times in five, though small ones can be far off."}, "notes": ["The gradients are for atoms at rest. Vzz is the tensor's principal value of largest size. A coupling is the size of eQVzz/h, for the isotope's tabulated quadrupole moment Q (Stone, IAEA, INDC(NDS)-0833, 2021). A site's number counts its element's sites in the structure's order.", "The remaining notes are on the crystal's structure and ground state.", "r²SCAN puts Cu's and Ag's filled d levels too high, so such a compound's gap is typically 0.6 to 1.1 eV too narrow, and can close."], "values": {"sites": {"Cu": {"Vzz_1e21_V_per_m2": -1.21, "asymmetry": 0.0, "Vzz_axis": "along c", "isotope": "63Cu", "quadrupole_coupling_size_MHz": 6.45, "highest_NQR_line_MHz": 3.23}, "P": {"Vzz_1e21_V_per_m2": -2.82, "asymmetry": 0.55}, "S1": {"Vzz_1e21_V_per_m2": -22.5, "asymmetry": 0.56, "isotope": "33S", "quadrupole_coupling_size_MHz": 37.7, "highest_NQR_line_MHz": 19.8}, "S2": {"Vzz_1e21_V_per_m2": 18.5, "asymmetry": 0.38, "isotope": "33S", "quadrupole_coupling_size_MHz": 31.0, "highest_NQR_line_MHz": 15.9}}}, "structure": {"cell": {"a": 5.318, "c": 14.904}, "sites": [["Cu", "4d", 0, 0.5, 0.25], ["P", "4e", 0, 0, 0.0957], ["S", "4f", 0.209, 0.209, 0], ["S", "8j", 0.2671, 0.2671, 0.3365]], "relaxed_in": "r²SCAN", "starting_structure": "a calculated one from the Materials Project"}, "ground_state": {"method": "r²SCAN", "program": "dft", "energy_above_hull_meV_per_atom": 0, "magnetic_order": "none"}, "notes_on_the_results": {"notes": ["By Löwdin's projections, Cu's d orbitals hold 9.77 electrons, and dxy + dx²−y² − (dxz + dyz)/2 − dz² is −0.02, with z along the axis of Vzz. These counts move charge from anions to cations, so they compare only between sites with like neighbours, and to about 0.03 electron. A positive imbalance makes Vzz more positive, but uneven p orbitals, which aren't counted, often outweigh it."]}, "run_times": {"this_property": ["r²SCAN single point with electric field gradients (20 atoms, 100 k-points): 9 s on 4 vCPUs (AMD EPYC).", "r²SCAN single point (20 atoms, 100 k-points): 15 s on 4 vCPUs (AMD EPYC).", "Together these used 96 vCPU-seconds."]}}